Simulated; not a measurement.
{"formula": "C14H12CuN2O8S2", "space_group": "P-1", "property": "electric field gradients and quadrupole couplings", "method": {"name": "r²SCAN+rVV10", "program": "dft", "known_error": "In our tests on 74 crystals, none a known magnet or with a U, 83 quadrupole couplings lay typically 10% from the measured ones, but small ones can be far off, and in four salts with nearly degenerate d orbitals Fe's Mössbauer splittings were mostly 1.6 to 3 times too large."}, "notes": ["The gradients are for atoms at rest. Vzz is the tensor's principal value of largest size. A coupling is the size of eQVzz/h, for the isotope's tabulated quadrupole moment Q (Stone, IAEA, INDC(NDS)-0833, 2021). A site's number counts its element's sites in the structure's order.", "The gradients are those of the magnetic state, whose order, uneven filling of the orbitals or slight distortion can give a site a gradient or an asymmetry that the structure's symmetry forbids. Where it makes a site's atoms differ, the largest is given. An NQR line leaves out the hyperfine field of that order, which would split it.", "Our tests had no ²H, and no ¹⁴N in a molecule. Where water or a CH₃, NH₃ or NH₄ group turns, a measured coupling is an average, and can be far smaller.", "The remaining notes are on the crystal's structure and ground state.", "r²SCAN binds monovalent Cu in oxides too weakly against divalent Cu and the metal, by about 0.1 eV for each Cu atom in our test against measurement. So it makes Cu₂O unstable against CuO and Cu, though the real one is stable.", "Without a U, the gap in r²SCAN+rVV10 of a compound with moments on an open d shell can be several times too narrow.", "r²SCAN+rVV10 can choose the wrong magnetic order, or give one to a crystal that really has none."], "caution": "The crystal's structure or ground state is in some doubt; see the notes after the results.", "structure": {"cell": {"a": 4.892, "b": 7.911, "c": 10.329, "alpha": 96.57, "beta": 103.49, "gamma": 99.66}, "sites": [["N", "2i", 0.1969, 0.1186, 0.8709], ["H", "2i", 0.0025, 0.6845, 0.9819], ["H", "2i", 0.0905, 0.6374, 0.4789], ["H", "2i", 0.1978, 0.3693, 0.3675], ["H", "2i", 0.2719, 0.7747, 0.9286], ["H", "2i", 0.2744, 0.9246, 0.4272], ["H", "2i", 0.5054, 0.3882, 0.2093], ["Cu", "1a", 0, 0, 0], ["C", "2i", 0.2235, 0.6455, 0.4086], ["C", "2i", 0.2572, 0.2923, 0.8644], ["C", "2i", 0.2858, 0.4955, 0.3469], ["C", "2i", 0.3293, 0.809, 0.3817], ["C", "2i", 0.4371, 0.3334, 0.7705], ["C", "2i", 0.4576, 0.5046, 0.257], ["C", "2i", 0.4983, 0.8141, 0.2915], ["O", "2i", 0.0773, 0.7779, 0.9326], ["O", "2i", 0.0988, 0.9019, 0.6531], ["O", "2i", 0.1759, 0.4054, 0.9305], ["O", "2i", 0.4718, 0.0879, 0.1658], ["S", "2i", 0.325, 0.0061, 0.7624]], "relaxed_in": "r²SCAN+rVV10", "starting_structure": "a measured one from the Crystallography Open Database"}, "values": {"sites": {"N": {"Vzz_1e21_V_per_m2": 6.36, "asymmetry": 0.77, "isotope": "14N", "quadrupole_coupling_size_MHz": 3.14, "highest_NQR_line_MHz": 2.97}, "H1": {"Vzz_1e21_V_per_m2": 2.33, "asymmetry": 0.16, "isotope": "2H", "quadrupole_coupling_size_MHz": 0.161, "highest_NQR_line_MHz": 0.127}, "H2": {"Vzz_1e21_V_per_m2": 2.89, "asymmetry": 0.05, "isotope": "2H", "quadrupole_coupling_size_MHz": 0.2, "highest_NQR_line_MHz": 0.152}, "H3": {"Vzz_1e21_V_per_m2": 2.78, "asymmetry": 0.06, "isotope": "2H", "quadrupole_coupling_size_MHz": 0.192, "highest_NQR_line_MHz": 0.147}, "H4": {"Vzz_1e21_V_per_m2": 4.07, "asymmetry": 0.09, "isotope": "2H", "quadrupole_coupling_size_MHz": 0.281, "highest_NQR_line_MHz": 0.217}, "H5": {"Vzz_1e21_V_per_m2": 2.82, "asymmetry": 0.05, "isotope": "2H", "quadrupole_coupling_size_MHz": 0.195, "highest_NQR_line_MHz": 0.149}, "H6": {"Vzz_1e21_V_per_m2": 2.87, "asymmetry": 0.04, "isotope": "2H", "quadrupole_coupling_size_MHz": 0.199, "highest_NQR_line_MHz": 0.151}, "Cu": {"Vzz_1e21_V_per_m2": -15.2, "asymmetry": 0.2, "Vzz_axis": "at 87° to its shortest bond (to O)", "isotope": "63Cu", "quadrupole_coupling_size_MHz": 81.1, "highest_NQR_line_MHz": 40.8}, "C1": {"Vzz_1e21_V_per_m2": 3.29, "asymmetry": 0.1}, "C2": {"Vzz_1e21_V_per_m2": 3.43, "asymmetry": 0.49}, "C3": {"Vzz_1e21_V_per_m2": 3.51, "asymmetry": 0.1}, "C4": {"Vzz_1e21_V_per_m2": 3.03, "asymmetry": 0.3}, "C5": {"Vzz_1e21_V_per_m2": 2.3, "asymmetry": 0.5}, "C6": {"Vzz_1e21_V_per_m2": 3.39, "asymmetry": 0.16}, "C7": {"Vzz_1e21_V_per_m2": -2.3, "asymmetry": 0.12}, "O1": {"Vzz_1e21_V_per_m2": -12.7, "asymmetry": 0.72, "isotope": "17O", "quadrupole_coupling_size_MHz": 7.86, "highest_NQR_line_MHz": 2.18}, "O2": {"Vzz_1e21_V_per_m2": 12.2, "asymmetry": 0.04, "isotope": "17O", "quadrupole_coupling_size_MHz": 7.54, "highest_NQR_line_MHz": 2.26}, "O3": {"Vzz_1e21_V_per_m2": -12.9, "asymmetry": 0.43, "isotope": "17O", "quadrupole_coupling_size_MHz": 7.99, "highest_NQR_line_MHz": 2.32}, "O4": {"Vzz_1e21_V_per_m2": 12.7, "asymmetry": 0.11, "isotope": "17O", "quadrupole_coupling_size_MHz": 7.86, "highest_NQR_line_MHz": 2.35}, "S": {"Vzz_1e21_V_per_m2": 2.89, "asymmetry": 0.72, "isotope": "33S", "quadrupole_coupling_size_MHz": 4.86, "highest_NQR_line_MHz": 2.63}}}, "ground_state": {"method": "r²SCAN+rVV10", "program": "dft", "energy_above_hull_meV_per_atom": 260, "magnetic_order": "ferromagnetic", "kind_of_order_is_decided_in_this_method": false}, "notes_on_the_results": {"notes": ["By Löwdin's projections, Cu's d orbitals hold 9.27 electrons, and dxy + dx²−y² − (dxz + dyz)/2 − dz² is −0.64, with z along the axis of Vzz. These counts move charge from anions to cations, so they compare only between sites with like neighbours, and to about 0.03 electron. A positive imbalance makes Vzz more positive, but uneven p orbitals, which aren't counted, often outweigh it.", "The remaining notes are on the crystal's structure and ground state.", "The magnetic order is undecided, since the lowest states are too close to rank with confidence."]}, "run_times": {"this_property": ["r²SCAN+rVV10 single point with electric field gradients (39 atoms, 120 k-points, spin-polarised): 60 s on 16 vCPUs (AMD EPYC).", "r²SCAN+rVV10 single point (39 atoms, 120 k-points, spin-polarised): 87 s on 16 vCPUs (AMD EPYC).", "Together these used 39 vCPU-minutes."]}}